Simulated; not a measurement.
{"material": "K₀.₅Na₀.₅SbO₃/KNbO₃ on KNbO₃(001)", "family": "junctions of perovskite oxides", "design": {"substrate": "KNbO3", "face": "001", "first": "K0.5Na0.5SbO3", "second": "KNbO3"}, "junction": "K₀.₅Na₀.₅SbO₃/KNbO₃ on KNbO₃(001)", "structure": "perovskite", "substrate": "KNbO₃", "face": "(001)", "method": {"program": "dft", "version": "0.2.0 for most permittivities and relaxations of superlattices", "settings": "PAW at 520 eV. Each layer is relaxed in r²SCAN as a strained bulk crystal. Its band edges are those of a dielectric-dependent hybrid, which is PBE0 with its share of exact exchange set once to the inverse of the layer's electronic permittivity in r²SCAN. r²SCAN adds the shifts from a finer k-mesh and from spin–orbit coupling. The potentials at the atoms of an r²SCAN superlattice line up the two layers, whose middles are held while the interfaces relax, and the barriers are the mean of its two interfaces'."}, "check_against_measurements": {"summary": "The barrier for holes was compared with five measured junctions (Schafranek et al., 2011; Treske et al., 2015; Baniecki et al., 2017; Kim et al., 2019; Hoffmann et al., 2026), which are too few for a verdict. Two of the five are photoemission values that their authors think 0.3 and 0.4 eV too small, and two more junctions were left out since laboratories disagree. Its mean error was 0.58 eV in a value, more than the measured values' mean size of 0.34 eV, and 0.43 eV in a change between two junctions, which beats predicting no change (0.73 eV) only through one of the five. Two barriers calculated as 1.1 eV were measured as 0.16 and 0.30 eV, and one calculated as −0.54 eV as 0.15 eV. HSE06, which hadn't been chosen beforehand, did better on the same five, with 0.37 eV in a value and 0.16 eV in a change. The barrier for electrons did worse than predicting no change, with a mean error of 1.2 eV on six junctions, whose values were derived from valence offsets and gaps, or from tunnelling fits that their authors call underestimates (Kim et al., 2017 and 2019; Cho et al., 2021). Alloys and the gaps are unchecked.", "properties": {"barrier for holes": {"bar": "missed, with too few cases, an error in a change of 0.43 eV, against a bar of 0.35 and 0.73 for predicting no change, and an error in a value of 0.58 eV, against a bar of 0.17", "least_change_taken_as_resolved": "0.75 eV"}}, "failed": {"barrier for electrons": "an error in a change of 0.83 eV, against a bar of 0.13 and 0.27 for predicting no change"}}, "warnings": "An alloy is one small ordered cell, the interfaces are undoped, and the atoms don't vibrate. Whether a layer could be grown, or would relax its strain, separate or take another structure, is untested. Each bulk layer keeps a centre of inversion, so a ferroelectric is calculated unpolarised. The superlattice's free planes can polarise. In five junctions with a titanate, barring their moves in the plane changed the r²SCAN line-up by up to 0.05 eV. Relaxed in the DFT code's r²SCAN, eleven alloys' lattice constants lay from 0.1% below to 0.8% above the interpolated ones, so an alloy's strains can be out by that much. Two B cations in equal amounts are in rock-salt order, whose gap may be far from a random alloy's. The layers share an AO plane at one interface and a BO₂ plane at the other, and the barriers are the mean of the two. Those planes leave no charge even where the cations' valences differ, so any electron gas is left out.", "definitions": "The barrier for electrons is the second layer's conduction edge less the first's, and that for holes is the first's valence edge less the second's. Of the four methods, the last is the result, and the only one that the check against measurements speaks of. The substrate only sets the lattice in the plane. Strain is positive under tension, against a lattice that in an alloy is interpolated linearly between calculated ones.", "barriers_from_the_first_layer_into_the_second_eV": {"r²SCAN": {"electrons": 1.197, "holes": -0.008}, "HSE06": {"electrons": 1.535, "holes": -0.155}, "dielectric-dependent hybrid": {"electrons": 1.439, "holes": -0.399}, "that hybrid with spin–orbit coupling": {"electrons": 1.397, "holes": -0.405}}, "calculated_alignment": "staggered (type II)", "layers": [{"material": "K₀.₅Na₀.₅SbO₃", "is_an_ordered_model_of_an_alloy": true, "strains_along_the_cell_vectors_in_the_plane_percent": [2.47, 2.47], "principal_strains_in_the_plane_percent": [2.47, 2.47], "strain_along_the_growth_percent": -0.36, "mean_bonds_A": {"Sb–O": 2.0}, "mean_B_O_B_angles_degrees": {"in the plane": 166.6, "across the plane": 160.7}, "electronic_permittivity_r2scan": 4.56, "share_of_exact_exchange": 0.219, "orbitals_of_the_edges_r2scan": {"valence": {"O 2p": 0.997}, "conduction": {"O 2s": 0.12, "O 2p": 0.583, "Sb 5s": 0.271, "K 4s": 0.011, "Na 3s": 0.013}}, "gap_eV": {"r²SCAN": 0.758, "HSE06": 1.449, "dielectric-dependent hybrid": 1.894, "that hybrid with spin–orbit coupling": 1.897}, "structure_before_relaxing_A": {"symbols": ["O", "O", "O", "O", "O", "O", "O", "O", "O", "O", "O", "O", "Sb", "Sb", "Sb", "Sb", "K", "Na", "K", "Na"], "cell": [[5.652, 0.0, 0.0], [0.0, 5.652, 0.0], [0.0, 0.0, 7.687826]], "positions": [[1.2717, 1.5543, -0.192191], [4.0977, 1.2717, 0.192191], [1.5543, 4.3803, -0.192191], [4.3803, 4.0977, 0.192191], [0.282607, 0.0, 1.921956], [2.543393, 2.826, 1.921956], [1.2717, 1.5543, 4.036104], [4.0977, 1.2717, 3.651722], [1.5543, 4.3803, 4.036104], [4.3803, 4.0977, 3.651722], [-0.282607, 0.0, 5.765869], [3.108607, 2.826, 5.765869], [0.0, 0.0, 0.0], [2.826, 2.826, 0.0], [0.0, 0.0, 3.843913], [2.826, 2.826, 3.843913], [2.826, 0.0, 1.921956], [0.0, 2.826, 1.921956], [2.826, 0.0, 5.765869], [0.0, 2.826, 5.765869]]}, "structure_after_relaxing_A": {"symbols": ["O", "O", "O", "O", "O", "O", "O", "O", "O", "O", "O", "O", "Sb", "Sb", "Sb", "Sb", "K", "Na", "K", "Na"], "cell": [[5.652, 0.0, 0.0], [0.0, 5.652, 0.0], [0.0, 0.0, 7.772921]], "positions": [[1.279832, 1.545896, 7.48348], [4.151488, 1.325837, 0.012665], [1.500512, 4.326163, 7.760256], [4.372168, 4.106104, 0.289441], [0.178453, 0.275167, 1.94323], [2.534446, 2.66288, 1.94323], [1.279832, 1.545896, 4.175901], [4.151488, 1.325837, 3.873796], [1.500512, 4.326163, 3.899125], [4.372168, 4.106104, 3.59702], [5.473547, -0.275167, 5.829691], [3.117554, 2.98912, 5.829691], [-0.0, -0.0, -0.0], [2.826, 2.826, -0.0], [-0.0, -0.0, 3.88646], [2.826, 2.826, 3.88646], [2.844336, -0.022461, 1.94323], [0.042966, 2.772242, 1.94323], [2.807664, 0.022461, 5.829691], [-0.042966, 2.879758, 5.829691]]}}, {"material": "KNbO₃", "is_an_ordered_model_of_an_alloy": false, "strains_along_the_cell_vectors_in_the_plane_percent": [0.0, 0.0], "principal_strains_in_the_plane_percent": [0.0, 0.0], "strain_along_the_growth_percent": 0.0, "mean_bonds_A": {"Nb–O": 1.998}, "mean_B_O_B_angles_degrees": {"in the plane": 180.0, "across the plane": 180.0}, "electronic_permittivity_r2scan": 5.73, "share_of_exact_exchange": 0.174, "orbitals_of_the_edges_r2scan": {"valence": {"O 2p": 1.0}, "conduction": {"Nb 4d": 1.0}}, "gap_eV": {"r²SCAN": 1.947, "HSE06": 2.828, "dielectric-dependent hybrid": 2.934, "that hybrid with spin–orbit coupling": 2.889}, "structure_before_relaxing_A": {"symbols": ["O", "O", "O", "O", "O", "O", "O", "O", "O", "O", "O", "O", "Nb", "Nb", "Nb", "Nb", "K", "K", "K", "K"], "cell": [[5.652, 0.0, 0.0], [0.0, 5.652, 0.0], [0.0, 0.0, 7.992]], "positions": [[1.2717, 1.5543, -0.199828], [4.0977, 1.2717, 0.199828], [1.5543, 4.3803, -0.199828], [4.3803, 4.0977, 0.199828], [0.28256, 0.0, 1.998], [2.54344, 2.826, 1.998], [1.2717, 1.5543, 4.195828], [4.0977, 1.2717, 3.796172], [1.5543, 4.3803, 4.195828], [4.3803, 4.0977, 3.796172], [-0.28256, 0.0, 5.994], [3.10856, 2.826, 5.994], [0.0, 0.0, 0.0], [2.826, 2.826, 0.0], [0.0, 0.0, 3.996], [2.826, 2.826, 3.996], [2.826, 0.0, 1.998], [0.0, 2.826, 1.998], [2.826, 0.0, 5.994], [0.0, 2.826, 5.994]]}, "structure_after_relaxing_A": {"symbols": ["O", "O", "O", "O", "O", "O", "O", "O", "O", "O", "O", "O", "Nb", "Nb", "Nb", "Nb", "K", "K", "K", "K"], "cell": [[5.652, 0.0, 0.0], [0.0, 5.652, 0.0], [0.0, 0.0, 7.992261]], "positions": [[1.413109, 1.412932, 7.992041], [4.239109, 1.413068, 0.00022], [1.412891, 4.238932, 7.992041], [4.238891, 4.239068, 0.00022], [-0.000508, -0.000347, 1.998065], [2.826508, 2.825653, 1.998065], [1.413109, 1.412932, 3.99635], [4.239109, 1.413068, 3.99591], [1.412891, 4.238932, 3.99635], [4.238891, 4.239068, 3.99591], [5.652508, 0.000347, 5.994196], [2.825492, 2.826347, 5.994196], [0.0, -0.0, 0.0], [2.826, 2.826, 0.0], [0.0, -0.0, 3.99613], [2.826, 2.826, 3.99613], [2.825328, -0.000307, 1.998065], [0.000672, 2.825693, 1.998065], [2.826672, 0.000307, 5.994196], [-0.000672, 2.826307, 5.994196]]}}], "superlattice": {"thicknesses_A": {"K₀.₅Na₀.₅SbO₃": 21.4, "KNbO₃": 26.0}, "atoms_held": [1, 3, 6, 8, 11, 14, 17, 20, 23, 26, 29, 31, 34, 36, 39, 42, 45, 48, 51, 53, 56, 59, 63, 66, 70, 73, 76, 79, 82, 85, 89, 92, 95, 98, 102, 105, 108, 111, 115, 118], "structure_before_relaxing_A": {"symbols": ["O", "O", "O", "O", "O", "O", "O", "O", "O", "O", "O", "O", "O", "O", "O", "O", "O", "O", "O", "O", "O", "O", "O", "O", "O", "O", "O", "O", "O", "O", "O", "O", "O", "Sb", "Sb", "Sb", "Sb", "Sb", "Sb", "Sb", "Sb", "Sb", "Sb", "Sb", "K", "K", "K", "Na", "Na", "Na", "K", "K", "Na", "Na", "Na", "O", "O", "O", "O", "O", "O", "O", "O", "O", "O", "O", "O", "O", "O", "O", "O", "O", "O", "O", "O", "O", "O", "O", "O", "O", "O", "O", "O", "O", "O", "O", "O", "O", "O", "O", "O", "O", "O", "O", "Nb", "Nb", "Nb", "Nb", "Nb", "Nb", "Nb", "Nb", "Nb", "Nb", "Nb", "Nb", "Nb", "K", "K", "K", "K", "K", "K", "K", "K", "K", "K", "K", "K", "K"], "cell": [[5.652, 0.0, 0.0], [0.0, 5.652, 0.0], [0.0, 0.0, 47.350381]], "positions": [[1.279832, 1.545896, 47.06094], [1.279832, 1.545896, 7.48348], [1.279832, 1.545896, 15.256401], [4.151488, 1.325837, 7.785586], [4.151488, 1.325837, 15.558507], [1.500512, 4.326163, 47.337716], [1.500512, 4.326163, 7.760256], [1.500512, 4.326163, 15.533177], [4.372168, 4.106104, 8.062362], [4.372168, 4.106104, 15.835283], [0.178453, 0.275167, 1.94323], [0.178453, 0.275167, 9.716151], [0.178453, 0.275167, 17.489072], [2.534446, 2.66288, 1.94323], [2.534446, 2.66288, 9.716151], [2.534446, 2.66288, 17.489072], [1.279832, 1.545896, 4.175901], [1.279832, 1.545896, 11.948822], [1.279832, 1.545896, 19.721743], [4.151488, 1.325837, 3.873796], [4.151488, 1.325837, 11.646717], [4.151488, 1.325837, 19.419638], [1.500512, 4.326163, 3.899125], [1.500512, 4.326163, 11.672046], [1.500512, 4.326163, 19.444967], [4.372168, 4.106104, 3.59702], [4.372168, 4.106104, 11.369941], [4.372168, 4.106104, 19.142862], [5.473547, 5.376833, 5.829691], [5.473547, 5.376833, 13.602612], [3.117554, 2.98912, 5.829691], [3.117554, 2.98912, 13.602612], [3.117554, 2.98912, 21.375533], [-0.0, -0.0, 0.0], [-0.0, -0.0, 7.772921], [-0.0, -0.0, 15.545842], [2.826, 2.826, 7.772921], [2.826, 2.826, 15.545842], [-0.0, -0.0, 3.88646], [-0.0, -0.0, 11.659381], [-0.0, -0.0, 19.432302], [2.826, 2.826, 3.88646], [2.826, 2.826, 11.659381], [2.826, 2.826, 19.432302], [2.844336, 5.629539, 1.94323], [2.844336, 5.629539, 9.716151], [2.844336, 5.629539, 17.489072], [0.042966, 2.772242, 1.94323], [0.042966, 2.772242, 9.716151], [0.042966, 2.772242, 17.489072], [2.807664, 0.022461, 5.829691], [2.807664, 0.022461, 13.602612], [5.609034, 2.879758, 5.829691], [5.609034, 2.879758, 13.602612], [5.609034, 2.879758, 21.375533], [1.413109, 1.412932, 23.373378], [1.413109, 1.412932, 31.365639], [1.413109, 1.412932, 39.3579], [4.239109, 1.413068, 23.373818], [4.239109, 1.413068, 31.366079], [4.239109, 1.413068, 39.35834], [4.239109, 1.413068, 0.00022], [1.412891, 4.238932, 23.373378], [1.412891, 4.238932, 31.365639], [1.412891, 4.238932, 39.3579], [4.238891, 4.239068, 23.373818], [4.238891, 4.239068, 31.366079], [4.238891, 4.239068, 39.35834], [4.238891, 4.239068, 0.00022], [5.651492, 5.651653, 25.371663], [5.651492, 5.651653, 33.363924], [5.651492, 5.651653, 41.356185], [2.826508, 2.825653, 25.371663], [2.826508, 2.825653, 33.363924], [2.826508, 2.825653, 41.356185], [1.413109, 1.412932, 27.369948], [1.413109, 1.412932, 35.362209], [1.413109, 1.412932, 43.35447], [4.239109, 1.413068, 27.369508], [4.239109, 1.413068, 35.361769], [4.239109, 1.413068, 43.35403], [1.412891, 4.238932, 27.369948], [1.412891, 4.238932, 35.362209], [1.412891, 4.238932, 43.35447], [4.238891, 4.239068, 27.369508], [4.238891, 4.239068, 35.361769], [4.238891, 4.239068, 43.35403], [0.000508, 0.000347, 21.375533], [0.000508, 0.000347, 29.367794], [0.000508, 0.000347, 37.360055], [0.000508, 0.000347, 45.352316], [2.825492, 2.826347, 29.367794], [2.825492, 2.826347, 37.360055], [2.825492, 2.826347, 45.352316], [-0.0, -0.0, 23.373598], [-0.0, -0.0, 31.365859], [-0.0, -0.0, 39.35812], [2.826, 2.826, 23.373598], [2.826, 2.826, 31.365859], [2.826, 2.826, 39.35812], [2.826, 2.826, 0.0], [-0.0, -0.0, 27.369728], [-0.0, -0.0, 35.361989], [-0.0, -0.0, 43.35425], [2.826, 2.826, 27.369728], [2.826, 2.826, 35.361989], [2.826, 2.826, 43.35425], [2.825328, 5.651693, 25.371663], [2.825328, 5.651693, 33.363924], [2.825328, 5.651693, 41.356185], [0.000672, 2.825693, 25.371663], [0.000672, 2.825693, 33.363924], [0.000672, 2.825693, 41.356185], [2.826672, 0.000307, 21.375533], [2.826672, 0.000307, 29.367794], [2.826672, 0.000307, 37.360055], [2.826672, 0.000307, 45.352316], [5.651328, 2.826307, 29.367794], [5.651328, 2.826307, 37.360055], [5.651328, 2.826307, 45.352316]]}, "structure_after_relaxing_A": {"symbols": ["O", "O", "O", "O", "O", "O", "O", "O", "O", "O", "O", "O", "O", "O", "O", "O", "O", "O", "O", "O", "O", "O", "O", "O", "O", "O", "O", "O", "O", "O", "O", "O", "O", "Sb", "Sb", "Sb", "Sb", "Sb", "Sb", "Sb", "Sb", "Sb", "Sb", "Sb", "K", "K", "K", "Na", "Na", "Na", "K", "K", "Na", "Na", "Na", "O", "O", "O", "O", "O", "O", "O", "O", "O", "O", "O", "O", "O", "O", "O", "O", "O", "O", "O", "O", "O", "O", "O", "O", "O", "O", "O", "O", "O", "O", "O", "O", "O", "O", "O", "O", "O", "O", "O", "Nb", "Nb", "Nb", "Nb", "Nb", "Nb", "Nb", "Nb", "Nb", "Nb", "Nb", "Nb", "Nb", "K", "K", "K", "K", "K", "K", "K", "K", "K", "K", "K", "K", "K"], "cell": [[5.652, 0.0, 0.0], [0.0, 5.652, 0.0], [0.0, 0.0, 47.350381]], "positions": [[1.419829, 1.411992, 47.237793], [1.279832, 1.545896, 7.48348], [1.277602, 1.551343, 15.268802], [4.151488, 1.325837, 7.785586], [4.147247, 1.319263, 15.55403], [1.408305, 4.235339, 47.341672], [1.500512, 4.326163, 7.760256], [1.509229, 4.333004, 15.542], [4.372168, 4.106104, 8.062362], [4.380346, 4.10142, 15.837582], [0.105706, 0.213201, 1.934944], [0.178453, 0.275167, 9.716151], [0.156759, 0.266425, 17.494817], [2.706792, 2.731095, 1.945902], [2.534446, 2.66288, 9.716151], [2.563053, 2.673656, 17.495189], [1.278786, 1.547975, 4.11629], [1.279832, 1.545896, 11.948822], [1.270683, 1.559086, 19.682991], [4.157337, 1.323595, 3.89405], [4.151488, 1.325837, 11.646717], [4.14528, 1.323477, 19.460282], [1.502586, 4.323447, 3.868472], [1.500512, 4.326163, 11.672046], [1.508449, 4.338647, 19.447947], [4.379395, 4.106211, 3.632118], [4.372168, 4.106104, 11.369941], [4.38586, 4.094767, 19.234538], [5.492228, 5.379516, 5.830414], [5.473547, 5.376833, 13.602612], [3.102396, 2.988379, 5.831979], [3.117554, 2.98912, 13.602612], [2.97396, 2.912717, 21.400188], [0.005623, -0.001869, -0.028759], [0.0, 0.0, 7.772921], [0.001344, 9.3e-05, 15.547717], [2.826, 2.826, 7.772921], [2.830637, 2.826885, 15.548341], [-0.001741, -0.00561, 3.88344], [0.0, 0.0, 11.659381], [0.004507, 0.005899, 19.441834], [2.834145, 2.827533, 3.892325], [2.826, 2.826, 11.659381], [2.818278, 2.825339, 19.444566], [2.841334, 5.64351, 1.9159], [2.844336, 5.629539, 9.716151], [2.851699, 5.630183, 17.504289], [0.03052, 2.76029, 1.982837], [0.042966, 2.772242, 9.716151], [0.052467, 2.776215, 17.50406], [2.804985, 0.021389, 5.823044], [2.807664, 0.022461, 13.602612], [5.606699, 2.874617, 5.820398], [5.609034, 2.879758, 13.602612], [5.531075, 2.852352, 21.323063], [1.443796, 1.426955, 23.312385], [1.413109, 1.412932, 31.365639], [1.413497, 1.37286, 39.354154], [4.289175, 1.416358, 23.367143], [4.239109, 1.413068, 31.366079], [4.242225, 1.376674, 39.356473], [4.249047, 1.424667, -0.032014], [1.450823, 4.239091, 23.380583], [1.412891, 4.238932, 31.365639], [1.413517, 4.205177, 39.356915], [4.27736, 4.23557, 23.448902], [4.238891, 4.239068, 31.366079], [4.241185, 4.200886, 39.362061], [4.257925, 4.22641, 0.063532], [5.670166, 5.672759, 25.370631], [5.651492, 5.651653, 33.363924], [5.646746, 5.646932, 41.361919], [2.805854, 2.80122, 25.367736], [2.826508, 2.825653, 33.363924], [2.807493, 2.80503, 41.34579], [1.377347, 1.411994, 27.384415], [1.413109, 1.412932, 35.362209], [1.377488, 1.412145, 43.360733], [4.201779, 1.412547, 27.370208], [4.239109, 1.413068, 35.361769], [4.204406, 1.416959, 43.346303], [1.375819, 4.238795, 27.368417], [1.412891, 4.238932, 35.362209], [1.380467, 4.239918, 43.33961], [4.201539, 4.237627, 27.355488], [4.238891, 4.239068, 35.361769], [4.2013, 4.239348, 43.32169], [-0.068451, -0.129937, 21.395304], [-0.015767, -0.004004, 29.368935], [0.000508, 0.000347, 37.360055], [-0.037248, -0.031882, 45.339689], [2.817255, 2.828793, 29.367359], [2.825492, 2.826347, 37.360055], [2.836096, 2.858647, 45.339749], [-0.125164, -0.005795, 23.376906], [0.0, 0.0, 31.365859], [0.006685, 0.118278, 39.354734], [2.707998, 2.834791, 23.373067], [2.826, 2.826, 31.365859], [2.831419, 2.944936, 39.360708], [2.820854, 2.810822, -0.022798], [0.116653, 0.000794, 27.367504], [0.0, 0.0, 35.361989], [0.117971, 0.002762, 43.346144], [2.94059, 2.823741, 27.367746], [2.826, 2.826, 35.361989], [2.945385, 2.832662, 43.346842], [2.819632, 5.655056, 25.37368], [2.825328, 5.651693, 33.363924], [2.855163, 5.681269, 41.35205], [0.00237, 2.823583, 25.367592], [0.000672, 2.825693, 33.363924], [0.02963, 2.853194, 41.352845], [2.787727, 0.01496, 21.421701], [2.851376, -0.000836, 29.377509], [2.826672, 0.000307, 37.360055], [2.854615, -0.003965, 45.341035], [5.677217, 2.826602, 29.37758], [5.651328, 2.826307, 37.360055], [5.676872, 2.828771, 45.346676]]}}, "run_times": ["r²SCAN relaxation of a strained layer in the DFT code, 4 runs (20 atoms): 16 to 81 s each on 16 vCPUs (AMD EPYC, Intel Xeon).", "r²SCAN bands and permittivity of a strained layer in the DFT code, 2 runs (20 atoms): 78 to 154 s each on 16 vCPUs (Intel Xeon).", "r²SCAN, HSE06, dielectric-dependent hybrid and spin–orbit levels of a strained layer in the DFT code, 2 runs (20 atoms): 92 to 114 s each on 16 vCPUs (AMD EPYC).", "r²SCAN relaxation of the superlattice (120 atoms): 316 s on 16 vCPUs (Intel Xeon)."]}